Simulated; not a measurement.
{"formula": "WFe2Rh5", "space_group": "I4/mmm", "property": "relaxed structure and formation energy", "method": {"name": "r²SCAN", "program": "dft", "known_error": "On magnetic metals in our tests, it missed measured formation enthalpies by 0.08 eV per atom and volumes by 2% on average. Its competing phases and elements may have used any of our builds. Put on one zero, their energies agreed within 0.13 meV per atom in nine of ten, but about one magnetic run in fifty ended in another state."}, "notes": ["A learned potential took the relaxation's first steps, and DFT finished it. No distortion of lower symmetry was looked for, except any that an order of spins or orbitals brings, so the crystal may be unstable against one.", "The values with spin–orbit coupling rest on a further run, with no atom moved and the spins started along c. All the others leave it out.", "The hull is built from a list of measured and predicted phases of these elements, in the same method. Most of those were relaxed by a learned potential and then loosely by DFT, which in a few left the potential's cell as it was.", "In our tests the cohesive energies of 22 transition metals missed by 0.4 eV per atom on average, and a compound carries its elements' errors in proportion.", "The states at the Fermi level are averaged over about 0.1 eV.", "A label such as Rh1 counts that element's sites, in the structure's order.", "The formation energy is relative to bcc W, ferromagnetic bcc Fe and fcc Rh.", "Our list of phases has no other structure of this formula, so none was compared.", "r²SCAN puts the magnetic metals Cr, Fe and Co too low in energy beside many of their compounds, so one that has been made can seem unstable, most of all where that element is among its competing phases. In our tests, the formation energies of CoSb, Co₂P, Zr₂Co, HfCo₂, FeGe, FeSi and Cr₃Si lay about 0.1 to 0.2 eV per atom above measured ones, but those of Pt's alloys with Cr or Fe (CrPt₃, FePt, FePt₃ and Fe₃Pt) lay about as far below.", "r²SCAN can give a metal moments that are too large, or that the real one lacks, and can choose the wrong order."], "caution": "Some of these results are doubtful; see the notes after them.", "structure": {"cell": {"a": 3.882, "c": 14.46}, "sites": [["W", "2a", 0, 0, 0], ["Fe", "4e", 0, 0, 0.253], ["Rh", "2b", 0, 0, 0.5], ["Rh", "8g", 0, 0.5, 0.1291]], "relaxed_in": "r²SCAN", "before_relaxation": {"source": "a calculated one from the Alexandria database", "space_group": "I4/mmm", "cell": {"a": 3.876, "c": 14.83}, "sites": [["W", "2a", 0, 0, 0], ["Fe", "4e", 0, 0, 0.2514], ["Rh", "2b", 0, 0, 0.5], ["Rh", "8g", 0, 0.5, 0.1273]]}}, "values": {"formation_energy_eV_per_atom": -0.187, "energy_above_hull_meV_per_atom": 70, "cohesive_energy_eV_per_atom": 5.75, "band_gap_eV": 0.0, "states_at_fermi_level_per_eV_per_atom": 0.56, "unenhanced_sommerfeld_coefficient_mJ_per_K2_per_mol_of_atoms": 1.32, "density_g_per_cm3": 12.35, "volume_Å3_per_atom": 13.62, "magnetic_order": "antiferromagnetic", "kind_of_order_is_decided_in_this_method": true, "net_moment_μB_per_formula_unit": 0.0, "formation_energy_with_spin_orbit_eV_per_atom": -0.183, "band_gap_with_spin_orbit_eV": 0.0, "states_at_fermi_level_with_spin_orbit_per_eV_per_atom": 0.56, "dimensions_of_bonding": 3, "is_polar": false, "nearest_neighbours_Å": {"Fe–Rh": 2.58, "Rh–Rh": 2.69, "W–Rh": 2.69}, "neighbours": {"W": "12 Rh (8 at 2.69 and 4 at 2.74 Å) [cuboctahedron]", "Fe": "8 Rh (4 at 2.58 and 4 at 2.64 Å) and 4 Fe at 2.75 Å [cuboctahedron]", "Rh1": "8 Rh at 2.69 Å and 4 W at 2.74 Å [cuboctahedron]", "Rh2": "4 Fe (2 at 2.58 and 2 at 2.64 Å), 2 W at 2.69 Å and 6 Rh (2 at 2.69 and 4 at 2.74 Å) [cuboctahedron]"}, "shortest_distances_of_other_pairs_Å": {"W–Fe": 3.66, "W–W": 3.88}, "lowest_mixture_of_other_formulas": [{"formula": "FeRh", "space_group": "Pm-3m", "share_of_atoms": 0.5, "formation_energy_eV_per_atom": -0.235, "structure_is_from": "the Materials Project"}, {"formula": "WRh3", "space_group": "P6_3/mmc", "share_of_atoms": 0.5, "formation_energy_eV_per_atom": -0.28, "structure_is_from": "the Materials Project"}], "energy_above_that_mixture_meV_per_atom": 70}, "notes_on_the_results": {"notes": ["Against the structure on which the magnetic orders were first compared, the lowest one's relaxation strains the crystal by up to 1.3%."]}, "run_times": {"relaxation_and_ground_state": ["The learned potential PET-OMat, first guess at the structure, which DFT may not use (8 atoms): 8 s on 4 vCPUs (AMD EPYC).", "r²SCAN single point, 11 runs: from 12 s (8 atoms, 400 k-points, light settings) to 65 s (8 atoms, 784 k-points, spin-polarised) on 4 vCPUs (Intel Xeon), summing to 5.1 min.", "r²SCAN single point, 6 runs (spin-polarised): from 8 s (16 atoms, 392 k-points) to 36 s (16 atoms, 288 k-points, light settings) on 16 vCPUs, summing to 2.2 min.", "r²SCAN relaxation, 4 runs (spin-polarised): from 8 s (8 atoms, 400 k-points, 6 steps) to 43 s (16 atoms, 200 k-points, 6 steps) on 16 vCPUs, summing to 73 s.", "r²SCAN single point with band energies (16 atoms, 392 k-points, bands at 123 k-points, spin-polarised): 32 s on 16 vCPUs (AMD EPYC).", "r²SCAN single point with density of states (16 atoms, 98 k-points, 784-point k-mesh for the density of states, spin-polarised): 16 s on 16 vCPUs (AMD EPYC).", "r²SCAN+SOC single point with density of states (16 atoms, 98 k-points, 784-point k-mesh for the density of states): 52 s on 16 vCPUs (AMD EPYC).", "Together these used 1.7 vCPU-hours."]}}